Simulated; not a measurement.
{"step": "SiFI* → SiF* + I*", "face": "tetragonal MoSi₂(110)", "about": "Part of a network of reactions for the thermal atomic layer deposition of MoSi2 on itself. The slab was cut from the crystal at rev-vdW-DF2's lattice (a = 3.215, c = 7.867 Å), and is 6.8 Å thick, with its lowest 50% of atoms held and Mo and Si outermost. In rev-vdW-DF2 its surface energy is 8% above that of the lowest face that was tried, (112), at chemical potentials midway between those of the film's equilibria with its two neighbouring solids. In rev-vdW-DF2's tests of this slab with Cl, CO and an adatom, a finer k-mesh than the energies' moved an energy of adsorption by up to 0.005 eV (0.2%), a wider cell (where the site was the same) by 0.007 eV (0.3%), and more held layers by 0.04 eV (2.1%), where the percentages are of those energies' mean size. The film is taken to be this form of the crystal, though it may grow in another, or be amorphous.", "method": "Plane-wave PAW DFT in our DFT code. rev-vdW-DF2 made the structures and vibrations, from starts that learned potentials proposed, and r²SCAN+rVV10, optB88-vdW and RPBE are single points on those structures. optB88-vdW is close kin to rev-vdW-DF2, so their agreement shows little, and RPBE has no dispersion, so it binds large fragments too weakly. A star marks what is adsorbed. Each fragment is alone in its cell on a clean face, where a film that grows is crowded and rough. Energies are electronic, with no zero-point energy unless they say so. The slab is Mo28Si56, with its lowest 42 atoms held, in a cell of 1.25 nm² by 22.5 Å, with a dipole correction. Its k-mesh is 2×2 shifted for structures and 3×3 for energies, which are extrapolated from a Gaussian smearing of 0.2 eV. Each energy had a search for lower electronic states. rev-vdW-DF2's also tested for a magnet, and the other methods have spin only where it found one. Wavenumbers are with the slab held still, so by the reduced mass the stretch of a bond to one of its atoms is too low, by up to about half where that atom is much the lighter. Reactants and products are each at their lowest found, and apart, from runs that aren't among those timed here. Atoms count as bonded within 1.22 times the sum of their covalent radii plus 0.1 Å, and hollows of different stacking aren't told apart.", "search": "The learned potential PET-MAD began 18 scans and 40 guesses with the bonds half made, and refined the lowest, which it also tried at 24 other places. Another learned potential climbed from 32 copies of the lowest tops. DFT tried 3 of the lowest paths, and a lower one may exist. Moves between sites and conformers are taken to be faster than the step. One calculator jumped between all these structures, which is the likely cause of any warning on its trajectory's energy.", "known_errors": ["Against 15 barriers of small molecules on Ru, Rh, Ir and NiAl, derived from measurements (three are those of functionals that match molecular beams, one of them RPBE), the mean absolute error was 0.41 eV (46% of the mean size) in rev-vdW-DF2, 0.50 (55%) in r²SCAN+rVV10, 0.35 (39%) in optB88-vdW and 0.16 (18%) in RPBE. On average rev-vdW-DF2 put the 7 from the gas 0.56 eV (77%) too low, the 5 splittings on the surface 0.29 eV (31%) too low and the 3 recombinations 0.28 eV (22%) too high. In rev-vdW-DF2, 29 differences between them of over 0.2 eV (0.87 on average) were 58% off, and 86% had the right sign. So rev-vdW-DF2 missed our pass mark (0.2 eV and 25%, with differences under 50% off and 85% right in sign). RPBE met it. Trends between faces are barely tested. No measured case had a halogen, a precursor or a large ligand, or was on Mo or a silicide.", "A random 162 steps were searched again on PET-MAD alone, about three times as hard and from another seed. In rev-vdW-DF2 its top was over 0.1 eV lower (about 14% of a typical barrier) in 24, and that much higher in 11. Only 10 of the lower ones were converged saddles that lead to the products, and those were at most 0.5 eV lower.", "As a test of the program alone, VASP made r²SCAN+rVV10 single points on the same structures for 1099 steps of smaller fragments without spin. Its barriers differed from our DFT code's by a mean 0.004 eV (0.6% of their mean size), and by at most 0.03."], "outcome": "On the lowest proposed path DFT found no saddle, and its start relaxed straight to the products. The top is no stationary point: DFT relaxed it with its reacting coordinates held where PET-MAD's path was highest, and with springs on any other bond within the adsorbate that was about to part.", "reaction_energy_eV": {"rev-vdW-DF2": -0.26, "r²SCAN+rVV10": -0.4, "optB88-vdW": -0.28, "RPBE": -0.35, "range": "0.14 eV, 43% of their mean size (0.14 eV without RPBE)", "signs": "agree"}, "in_rev-vdW-DF2": {"apart": {"SiFI*": "Si to 1 Mo and 1 Si; I to 1 Mo", "SiF*": "Si to 2 Mo and 2 Si", "I*": "I to 1 Mo"}, "along_the_path": {"top": {"eV_against_the_top_on_the_structures_mesh": 0.0, "parting_Si2–I3_Å": 3.01, "bonded": "Si to 1 Mo and 2 Si; I to 1 Mo"}, "after": {"eV_against_the_top_on_the_structures_mesh": -0.12, "parting_Si2–I3_Å": 3.67, "bonded": "Si to 2 Mo and 2 Si; I to 1 Mo"}}, "at_the_top": {"bonds_to_the_slab_Å": {"Si2–Si(s)": [2.34, 2.5], "Si2–Mo(s)": [2.5], "I3–Mo(s)": [2.85]}, "own_bonds_Å": {"F1–Si2": 1.62, "Si2–I3": 3.01}, "bader_charge_e": -0.4, "bader_charges_e": {"F1": -0.87, "Si2": 0.82, "I3": -0.35}, "work_function_eV": {"clean": 4.45, "with_it": 4.95}, "d_band_centre_of_the_bonded_atoms_when_clean_eV": -0.11, "largest_move_of_a_slab_atom_Å": 0.21, "wavenumbers_cm-1": "27 44 70 94 108 134 228 251 824", "structure_Å": "F1 0.00 0.00 3.26; Si2 0.45 -0.57 1.81; I3 3.33 -0.68 2.67; Si(s) 1.69 -0.02 -0.09; Si(s) -1.05 0.39 0.05; Mo(s) -0.12 -2.16 -0.04; Mo(s) 4.15 -0.65 -0.06"}}, "notes": ["Another path has a saddle in rev-vdW-DF2, at +0.28 eV from this top.", "In rev-vdW-DF2, r²SCAN+rVV10, optB88-vdW, RPBE the top lies below the reactants or the products, so the barrier is at least the rise to the higher of those."], "run_times": ["a search for a fragment's poses with the learned potential PET-MAD (87 atoms): 787 s on 16 vCPUs (Intel Xeon).", "a search for a step's saddles with the learned potential PET-MAD (87 atoms): 462 s on 16 vCPUs (Intel Xeon).", "rev-vdW-DF2 search for a saddle and its ends in our DFT code, with the learned potential PET-MAD choosing the steps (87 atoms): 923 s on 16 vCPUs (AMD EPYC).", "rev-vdW-DF2 relaxation of a slab in our DFT code (84 atoms): 23 s on 16 vCPUs (AMD EPYC).", "rev-vdW-DF2 single point on a slab in our DFT code, with a search for lower electronic states, 3 runs (84 to 87 atoms): 35 to 324 s each on 16 vCPUs (AMD EPYC, Intel Xeon).", "r²SCAN+rVV10 single point on a slab in our DFT code, with a search for lower electronic states, 2 runs (84 to 87 atoms): 112 to 251 s each on 16 vCPUs (AMD EPYC, Intel Xeon).", "optB88-vdW single point on a slab in our DFT code, with a search for lower electronic states, 2 runs (84 to 87 atoms): 56 to 63 s each on 16 vCPUs (AMD EPYC, Intel Xeon).", "RPBE single point on a slab in our DFT code, with a search for lower electronic states, 2 runs (84 to 87 atoms): 42 to 101 s each on 16 vCPUs (Intel Xeon).", "searches for saddles and their ends with a learned potential, and not DFT (87 atoms): 27 s on one shared H100.", "rev-vdW-DF2 force constants of an adsorbate by finite differences in our DFT code (87 atoms): 274 s on 16 vCPUs (Intel Xeon)."]}